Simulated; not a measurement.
{"material": "FeAl on InGaP₂(001)", "family": "semiconductors under one contact", "design": {"semiconductor": "InGaP2", "face": "(001)", "contact": "FeAl"}, "method": "Our DFT code. The contact is strained by up to 7% to fit the semiconductor's face, in up to eight orientations. For each, the learned potential PET-MAD searches where the two crystals end and how their outer atoms lie. Cells are ranked by its interface energy plus its energy for straining 1 nm of the contact. The lowest four, of those within 0.4 J/m² of the lowest, are relaxed in r²SCAN with PAW at 480 eV. Each alternates semiconductor and contact, with no vacuum and two interfaces, which are searched separately. Unless the face is polar, its barrier is the mean of the two. The electrostatic potential in the semiconductor's middle places the bulk's HSE06 band edges against r²SCAN's Fermi level, and the result is the mean over the cells. A cell's k-mesh is shifted to leave out the zone's centre and its other high-symmetry points, so that r²SCAN's narrow gap holds the Fermi level back less. VASP supplied the edges' small steps from the k-mesh to the true extrema, and the valence edge's rise by spin–orbit coupling.", "check_against_measurements": {"summary": "The calculated electron barriers were compared with 84 published values, for cleanly laid metals and a few silicides on 16 semiconductors, and their difference between two semiconductors under one contact was 0.42 eV off (root mean square), or 0.38 eV without two partly finished cases. Diamond, SiC, GaN and ZnO were then set aside, as their barriers had been 0.6 to 1.2 eV off in separate checks of changing the contact, and on the other eleven it was 0.30 eV off, against 0.58 eV for predicting none, with barriers that were 0.16 eV too low on average, and nearly 0.4 eV on ZnS, ZnTe and CdTe. The difference between two contacts on one III–V crystal was worse than predicting none, and so was that between two nitrides or other such compounds on Si or Ge. On Ge, counting a later comparison, six of the seven contacts that were calculated under 0.35 eV measure 0.49 to 0.60. The ordered alloys, InAs, GaSb, AlSb, AlP, BP, BAs, BeTe, CdSe, the polar faces of CdS, compound contacts on any of these but Si and Ge, hole barriers, interface energies and the effect of changing the face are unchecked.", "properties": {"electron barrier": {"bar": "missed, with an error in a change of 0.42 eV, against a bar of 0.40 and 1.50 for predicting no change, once two partly finished cases are counted", "least_change_taken_as_resolved": "0.45 eV"}}, "failed": {"a barrier's change between two contacts on one III–V crystal": "an error in a change of 0.22 eV, against a bar of 0.40 and 0.17 for predicting no change", "a barrier's change between two nitrides or other such compounds on Si or Ge": "an error in a change of 0.36 eV, against a bar of 0.40 and 0.26 for predicting no change"}}, "no_result": "3 of its 4 cells gave no result, as their electrons didn't reach self-consistency, their distances or energies were impossible, or their runs were lost.", "run_times": ["structure search with the learned potential PET-MAD, 5 runs (108 to 213 atoms): 662 to 1,240 s each on 16 vCPUs (AMD EPYC).", "r²SCAN relaxation in our DFT code, with no result, 3 runs: 3,160 to 10,139 s each on 16 vCPUs (AMD EPYC).", "r²SCAN relaxation in our DFT code (169 atoms): 5,940 s on 16 vCPUs (AMD EPYC).", "r²SCAN single point in our DFT code (169 atoms): 5,130 s on 60 vCPUs (Intel Xeon)."]}